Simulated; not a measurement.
{"property": "XPS core-level shifts at a defect", "host": "wurtzite AlN", "formula": "AlN", "space_group": "P6_3mc", "defect": "Ga on a site of Al next to Y on a site of Al", "symbol": "Ga_Al–Y_Al(0)", "charge": 0, "series": ["Core-level shifts of Ga in wurtzite AlN", "Core-level shifts of Y in wurtzite AlN", "Core-level shifts of the host's atoms around a guest on a site of Al next to Y on a site of Al in wurtzite AlN"], "method": "Every value is calculated by DFT, and not measured, in the plane-wave PAW program VASP 6.6.1. The cell has 160 sites, on a lattice from r²SCAN in our DFT code, with one mean-value k-point, a cutoff of 410 eV, a finer grid for the density than usual and the PAW files Al_GW, Ga_d_GW, N and Y_sv. The start is the lowest state of this charge in an earlier search of many sites, shapes and spins, in r²SCAN and HSE06. Its relaxation is in the meta-GGA r²SCAN, as a closed shell. That state's bonds, charges and core levels are used to choose at most three atoms, within 5.5 Å of the defect. On that structure, r²SCAN, the screened hybrid HSE06 and the GGA PBEsol give each one's binding energy as the difference of two total energies (ΔSCF), without and with a whole core hole. Its electron leaves the cell, the valence electrons relax, and the atoms and the other core electrons are held. The hole has no spin, and there is no spin–orbit coupling. Such an energy holds a constant of the PAW file, so only its shift is given, from a reference in the same supercell. Our own code aligns each cell with the perfect one by its far atoms' core levels, and takes out the potential of a charged defect's images, as Kumagai and Oba's point charges (Phys. Rev. B 89, 195205) in the crystal's calculated static permittivity. Bader charges are from critic2, with the smooth valence density summed in the whole density's basins, so they can differ from all-electron ones. The warm-ups start from neutral atoms' density, which in a charged cell draws a harmless warning from VASP's mixer (BRMIX).", "definitions": "A positive shift is to a higher binding energy. It's that between two peaks of one sample, with one Fermi level, in the limit of few defects. A defect that moves the Fermi level also moves all the peaks together, which isn't counted. A charged defect's own potential is counted, with no screening by free carriers or by a nearby defect of the other sign. The initial-state part is from the Kohn–Sham core level in the ground state, and the screening part is the rest, which is negative where the electrons screen the hole better than at the reference. The final state is the one that an SCF with a closed shell reached, and there are no satellites, widths or intensities. Few atoms lie beside a dilute defect, so a shift doesn't show that its peak could be seen. A small v is a vacancy.", "lab_check": "This method missed its lab check, whose mark was a mean miss of 25%. On 36 shifts of a host's atom with one or two known bonds changed, r²SCAN's mean miss was 0.63 eV, or 56% of the measured shifts' mean size (59% in HSE06 and 52% in PBEsol). Of the 34 that were measured at 0.3 eV or more, it gave 33 the right sign and 1 almost no shift, but it gave the smaller shift of Si–H in silicon the wrong sign. All are lines of O, C, Si, Ge or As, so no metal's line was checked, and none was measured at a lone defect in a bulk crystal. They are of the same bond at a surface, at an interface or in a film, where its strain, screening and charge differ. Our shift was too large in 13 of the 14 where our defect was charged (mostly O–H), and too small in 15 of the 22 where it was neutral. On 6 shifts between two forms of a guest, mostly in heavily doped or implanted samples, r²SCAN's mean miss was 2.55 eV (89%), with every sign right. Most of that miss is from two shifts in SiO₂ between forms of opposite charge, which it made about 2.5 times too large.", "known_error": "In our tests in r²SCAN, a cell about twice as large moved 35 shifts at 16 charged defects by a mean 0.02 eV (1.5% of their mean size) and at most 0.08, and 12 shifts at 6 neutral ones by a mean 0.04 eV (6%) and at most 0.15, at a deep defect in silicon. A cutoff of 600 eV with harder PAW files for the light elements moved 20 shifts by a mean 0.01 eV (0.7%). Like atoms' core levels in the perfect cells differ by up to 0.04 eV, and mostly by under 0.01, so a shift of under 0.1 eV means little. Searching 61 defects again, with three times the random moves, found a lower state at 7 of their 183 stable charges (4%).", "lines": [{"line": "Ga 2p", "atom": "Ga1", "which": "the defect's own Ga", "neighbours_in_r²SCAN": "4 N at 1.93 to 1.95 Å", "Bader_charge_in_r²SCAN_e": 1.59, "against": "the line of Ga_Al(0) in the same crystal", "shift_eV": {"r²SCAN": -0.01, "HSE06": -0.01, "PBEsol": -0.01}, "agreement_between_methods": "The three methods agree that it's within 0.1 eV of zero. They span 0.00 eV.", "parts_in_r²SCAN_eV": {"initial_state": 0.03, "screening": -0.04}, "alignment_and_images_included_in_r²SCAN_eV": 0.02, "reference_sites_in_r²SCAN": [{"neighbours": "4 N at 1.94 to 1.95 Å", "Bader_charge_e": 1.6}]}, {"line": "Y 3d", "atom": "Y2", "which": "the defect's own Y", "neighbours_in_r²SCAN": "5 N at 2.16 to 2.92 Å", "Bader_charge_in_r²SCAN_e": 1.96, "against": "the line of Y_Al(0) in the same crystal", "shift_eV": {"r²SCAN": -0.04, "HSE06": -0.04, "PBEsol": -0.04}, "agreement_between_methods": "The three methods agree that it's within 0.1 eV of zero. They span 0.00 eV.", "parts_in_r²SCAN_eV": {"initial_state": -0.04, "screening": 0.0}, "alignment_and_images_included_in_r²SCAN_eV": -0.01, "reference_sites_in_r²SCAN": [{"neighbours": "5 N at 2.16 to 2.92 Å", "Bader_charge_e": 1.96}]}, {"line": "N 1s", "atom": "N3", "which": "the N whose bonds the defect changes most, or one of several such, which is on or near a site of its own, 1.9 Å from the nearest part of the defect", "neighbours_in_r²SCAN": "2 Al at 1.86 Å, 1 Ga at 1.93 Å and 1 Y at 2.19 Å", "Bader_charge_in_r²SCAN_e": -2.1, "against": "the line of N in the perfect crystal", "shift_eV": {"r²SCAN": -0.37, "HSE06": -0.35, "PBEsol": -0.31}, "agreement_between_methods": "The three methods agree on the sign. They span 0.06 eV, or 17% of their mean size.", "parts_in_r²SCAN_eV": {"initial_state": -0.11, "screening": -0.26}, "alignment_and_images_included_in_r²SCAN_eV": 0.02, "reference_sites_in_r²SCAN": [{"neighbours": "4 Al at 1.89 to 1.90 Å", "Bader_charge_e": -2.41}]}], "structure_in_r²SCAN": {"shape": "One Ga lies on a 4-fold site of Al, with 4 N at 1.93 to 1.95 Å. One Y lies on a 4-fold site of Al, with 5 N at 2.16 to 2.92 Å. Those two atoms are 3.19 Å apart.", "largest_force_eV_per_Å": 0.03, "nearest_and_most_shifted_atoms": {"columns": "atom, x, y and z (Å from the defect's middle), Bader charge (e), and initial-state shift (eV; Al 2p, Ga 2p, N 1s and Y 3d) from its own site in the perfect crystal, or for one of the defect's own atoms from its reference", "rows": ["Ga1 0.785 0.457 1.310 +1.59 +0.03", "Y2 -0.785 -0.457 -1.310 +1.96 -0.04", "N3 -0.840 -0.484 0.881 -2.10 -0.11", "N4 0.775 0.451 3.250 -2.22 +0.13", "N5 2.357 -0.478 0.641 -2.21 +0.26", "N6 0.764 2.287 0.642 -2.21 +0.26", "N7 -2.576 0.580 -1.918 -2.29 -0.50", "N8 1.005 0.585 -1.920 -2.29 -0.50", "N9 -0.791 -2.531 -1.921 -2.29 -0.50", "N10 -0.790 -0.456 -4.228 -2.41 +0.44", "Al11 0.761 2.250 3.770 +2.41 -0.05", "Al12 2.326 -0.459 3.770 +2.41 -0.05", "Al13 -0.803 -0.461 3.741 +2.42 +0.05", "Al14 0.828 0.481 -3.772 +2.41 -0.05", "Al15 -0.791 -2.327 -3.772 +2.41 -0.05", "Al16 -2.408 0.480 -3.770 +2.41 -0.05", "Al17 -0.791 -0.454 -6.175 +2.41 +0.26", "Al18 5.425 -0.460 -1.229 +2.41 -0.20"]}, "references": {"Ga_Al(0)": "One Ga lies on a 4-fold site of Al, with 4 N at 1.94 to 1.95 Å.", "Y_Al(0)": "One Y lies on a 4-fold site of Al, with 5 N at 2.16 to 2.92 Å."}, "primitive_cell_Å": ["3.1071 0.0000 0.0000", "-1.5536 2.6908 0.0000", "0.0000 0.0000 4.9789"], "supercell_matrix": [[-4, 0, 0], [1, -2, 2], [2, 5, 0]], "nearest_image_Å": 12.4}, "run_times": ["r²SCAN relaxation in VASP, with core levels and a triplet's single point, 3 runs (160 atoms): 603 to 936 s each on 16 vCPUs (AMD EPYC).", "r²SCAN relaxation of the perfect cell in VASP, with core levels (160 atoms): 212 s on 16 vCPUs (AMD EPYC).", "r²SCAN single point in VASP, and its Bader charges in critic2, 4 runs (160 atoms): 374 to 846 s each on 16 vCPUs (AMD EPYC, Intel Xeon).", "r²SCAN single points without a core hole and with each, in VASP, from a semilocal warm-up, 4 runs (160 atoms): 349 to 1,674 s each on 16 vCPUs (AMD EPYC, Intel Xeon).", "HSE06 single point without a core hole, in VASP, from a semilocal warm-up, 4 runs (160 atoms): 612 to 705 s each on 16 vCPUs (AMD EPYC, Intel Xeon).", "HSE06 single point with a core hole, in VASP, from a semilocal warm-up, 6 runs (160 atoms): 332 to 862 s each on 16 vCPUs (AMD EPYC, Intel Xeon).", "PBEsol single points without a core hole and with each, in VASP, from a semilocal warm-up, 4 runs (160 atoms): 110 to 376 s each on 16 vCPUs (AMD EPYC, Intel Xeon).", "PBEsol single point without a core hole, in VASP, from a semilocal warm-up (160 atoms): 184 s on 16 vCPUs (AMD EPYC)."]}